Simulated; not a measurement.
{"material": "amorphous Y₀.₉La₀.₁O₁.₅ on Si", "family": "amorphous oxides melted in DFT on cubic channels", "design": {"channel": "Si", "host": "Y", "guest": "La", "share": 0.1, "nitrogen": 0}, "what": "one periodic stack of amorphous Y₀.₉La₀.₁O₁.₅ and Si(001), with two interfaces", "formula": "La4Y38O79Si88", "method": "A stack is periodic, with two abrupt interfaces on Si(001), and has no native oxide, interlayer, hydrogen or fixed charge. The insulator has just enough extra anions to take the electrons of the faces' cut bonds. The insulator was first melted and quenched between the faces by the learned potential PET-MAD. It was melted again by Langevin dynamics in r²SCAN (420 eV, Γ point, steps of 3 fs, every mass set to 25 u), for 3.6 ps at 4500 K, and cooled over 8.1 ps. The channel was held as the potential had left it, and its outer three planes were freed below 1100 K. Then r²SCAN relaxed it for up to about eight steps at one k-point, with the channel's inner planes held, and lined up the two sides by the potentials at their atoms. The insulator's edges are medians over 6 cells of the glass alone, which PET-MAD quenched and r²SCAN relaxed. They are from PBE0 with 1/ε∞ of exact exchange, in one snapshot of PET-MAD's zero-point and 300 K vibrations. The channel's edges are HSE06's at r²SCAN's lattice, with the valence edge raised as spin–orbit coupling raises r²SCAN's. The code is our DFT code, but for the channel's lattice and spin–orbit shift and the glass's ε∞, which are VASP's.", "check_against_measurements": {"summary": "This method failed its check, on eight pairs whose measured values were already known, all by internal photoemission in one group. The insulator's conduction edge over the channel's valence edge was 0.46 eV off about its mean miss (root mean square), where 0.35 was asked. The same stacks gave about 0.6 without the DFT melt, and one value for every pair would give 0.22. The edge lay 0.4 eV too low on silicon, on average, with ZrO₂'s 0.9 eV too low, and 0.4 eV too high on Ge and GaAs. Barriers for holes weren't scored. The channel's gap, which the barrier for electrons subtracts, is unchecked, as are the density, the permittivity and the bonds.", "properties": {}}, "caveats": ["The channel's faces keep much of the shape that the potential gave them. In trials, about three quarters of silicon's bonds to the insulator outlasted the DFT melt, and a third of Ge's and GaAs's. A silica-rich glass may melt only in part, as half or more of a silica layer's bonds outlasted it too.", "A stack has a gap if r²SCAN gives it over 0.3 eV at its one k-point. The others are averaged in, and the mean is unsound if they are the majority.", "By our own rule, a cell is partly crystallised if its cations' strongest Bragg peak is over half a perfect crystal's. Glassy ones have 0.15 to 0.4 of it, and some lie between.", "The hybrid's gaps of these glasses can miss those of real films by about 2 eV either way. Silica's is 9.9 eV against a measured 8.9 (Afanas'ev and Stesmans, 2000)."], "against_photoemission": "This very pair wasn't compared. In the check's Y₂O₃ on Si, the insulator's conduction edge over the channel's valence edge is 0.25 eV below the median of 2 series of measurements (whose values span 0.4 eV), and the barrier for holes is within 0.1 eV of the median of 2 series of measurements (whose values span 0.8 eV). This design may miss by another amount.", "this_stack": {"electron_barrier_ev": 1.493, "hole_barrier_ev": 2.952, "r2scan_gap_at_one_k_point_ev": 1.169}, "mean_of_all_stacks": {"electron_barrier_ev": 1.604, "hole_barrier_ev": 2.84, "percent_with_a_gap": 100.0}, "partly_crystallised": false, "strongest_bragg_peak_of_the_cations": 0.373, "mean_atom_of_the_channel_faces": {"bonds_to_insulator_anions": 1.938, "bonds_to_insulator_cations": 0.0, "bonds_along_the_face": 0.125, "share_with_under_four_bonds": 0.062}, "largest_force_left_ev_angstrom": 0.061, "without_the_dft_melt": {"electron_barrier_ev": 1.658, "hole_barrier_ev": 2.784}, "share_of_face_bonds_that_outlasted_the_dft_melt": 0.66, "share_of_insulator_bonds_that_outlasted_it": 0.18, "oxygen_oxygen_bonds": 0, "structure_from_learned_potential": {"lattice_angstrom": [[10.88, 0.0, 0.0], [0.0, 10.88, 0.0], [0.0, 0.0, 30.943]], "sites_fractional": [["Si", 0.982, 0.9888, 0.4417], ["Si", 0.2786, 0.2609, 0.4401], ["Si", 0.9774, 0.4879, 0.4363], ["Si", 0.2753, 0.7648, 0.4418], ["Si", 0.4873, 0.971, 0.445], ["Si", 0.774, 0.261, 0.4379], ["Si", 0.4744, 0.4799, 0.4461], ["Si", 0.7781, 0.7703, 0.4426], ["Si", 0.1305, 0.3738, 0.3979], ["Si", 0.3887, 0.1217, 0.3977], ["Si", 0.1298, 0.8776, 0.4], ["Si", 0.3786, 0.6224, 0.3975], ["Si", 0.6208, 0.374, 0.4003], ["Si", 0.8782, 0.1218, 0.3935], ["Si", 0.6272, 0.8695, 0.3987], ["Si", 0.8752, 0.6315, 0.3944], ["Si", 0.004, 0.2513, 0.3519], ["Si", 0.2519, 0.0031, 0.3538], ["Si", 0.0062, 0.7545, 0.3525], ["Si", 0.2503, 0.5011, 0.3527], ["Si", 0.5045, 0.25, 0.3524], ["Si", 0.7467, 0.9977, 0.3522], ["Si", 0.5027, 0.7478, 0.3529], ["Si", 0.7453, 0.5008, 0.3534], ["Si", 0.125, 0.125, 0.3077], ["Si", 0.375, 0.375, 0.3077], ["Si", 0.125, 0.625, 0.3077], ["Si", 0.375, 0.875, 0.3077], ["Si", 0.625, 0.125, 0.3077], ["Si", 0.875, 0.375, 0.3077], ["Si", 0.625, 0.625, 0.3077], ["Si", 0.875, 0.875, 0.3077], ["Si", 0.0, 0.0, 0.2637], ["Si", 0.25, 0.25, 0.2637], ["Si", 0.0, 0.5, 0.2637], ["Si", 0.25, 0.75, 0.2637], ["Si", 0.5, 0.0, 0.2637], ["Si", 0.75, 0.25, 0.2637], ["Si", 0.5, 0.5, 0.2637], ["Si", 0.75, 0.75, 0.2637], ["Si", 0.125, 0.375, 0.2198], ["Si", 0.375, 0.125, 0.2198], ["Si", 0.125, 0.875, 0.2198], ["Si", 0.375, 0.625, 0.2198], ["Si", 0.625, 0.375, 0.2198], ["Si", 0.875, 0.125, 0.2198], ["Si", 0.625, 0.875, 0.2198], ["Si", 0.875, 0.625, 0.2198], ["Si", 0.0, 0.25, 0.1758], ["Si", 0.25, 0.0, 0.1758], ["Si", 0.0, 0.75, 0.1758], ["Si", 0.25, 0.5, 0.1758], ["Si", 0.5, 0.25, 0.1758], ["Si", 0.75, 0.0, 0.1758], ["Si", 0.5, 0.75, 0.1758], ["Si", 0.75, 0.5, 0.1758], ["Si", 0.125, 0.125, 0.1318], ["Si", 0.375, 0.375, 0.1318], ["Si", 0.125, 0.625, 0.1318], ["Si", 0.375, 0.875, 0.1318], ["Si", 0.625, 0.125, 0.1318], ["Si", 0.875, 0.375, 0.1318], ["Si", 0.625, 0.625, 0.1318], ["Si", 0.875, 0.875, 0.1318], ["Si", 0.9901, 0.0101, 0.0885], ["Si", 0.2509, 0.2513, 0.0877], ["Si", 0.9978, 0.5038, 0.0862], ["Si", 0.243, 0.7565, 0.0882], ["Si", 0.4944, 0.006, 0.0866], ["Si", 0.7473, 0.2531, 0.0869], ["Si", 0.4953, 0.5027, 0.0898], ["Si", 0.748, 0.7525, 0.0879], ["Si", 0.1319, 0.3823, 0.0442], ["Si", 0.3686, 0.1277, 0.0399], ["Si", 0.1136, 0.8855, 0.046], ["Si", 0.3695, 0.6289, 0.047], ["Si", 0.6125, 0.3742, 0.0455], ["Si", 0.8742, 0.1378, 0.0405], ["Si", 0.626, 0.8846, 0.0451], ["Si", 0.8676, 0.627, 0.0415], ["Si", 0.0174, 0.2581, 0.9984], ["Si", 0.2069, 0.0321, 1.0], ["Si", 0.9766, 0.7775, 0.0013], ["Si", 0.2777, 0.485, 0.9994], ["Si", 0.4797, 0.2697, 0.9962], ["Si", 0.7654, 0.9894, 0.9992], ["Si", 0.5071, 0.7444, 0.0064], ["Si", 0.7043, 0.5246, 0.0034], ["O", 0.9246, 0.2114, 0.7089], ["Y", 0.9204, 0.6716, 0.5409], ["O", 0.2431, 0.5521, 0.9544], ["O", 0.5965, 0.2246, 0.5675], ["O", 0.1146, 0.1456, 0.9805], ["O", 0.1081, 0.627, 0.5619], ["Y", 0.4206, 0.6074, 0.6228], ["O", 0.1921, 0.4664, 0.8109], ["O", 0.942, 0.9054, 0.7577], ["O", 0.2924, 0.5918, 0.6821], ["Y", 0.4303, 0.0552, 0.7258], ["O", 0.7323, 0.7104, 0.7822], ["Y", 0.6106, 0.5593, 0.801], ["O", 0.4296, 0.2208, 0.7719], ["O", 0.7648, 0.5602, 0.6936], ["Y", 0.6297, 0.2244, 0.7893], ["Y", 0.9616, 0.4268, 0.8253], ["O", 0.1599, 0.8145, 0.6206], ["Y", 0.4099, 0.7305, 0.7217], ["Y", 0.8223, 0.0263, 0.7094], ["Y", 0.5749, 0.7132, 0.5348], ["O", 0.8107, 0.0601, 0.6351], ["O", 0.158, 0.0852, 0.765], ["O", 0.3807, 0.866, 0.4584], ["O", 0.2251, 0.3567, 0.7348], ["O", 0.8773, 0.375, 0.4476], ["O", 0.2345, 0.1765, 0.4785], ["O", 0.3565, 0.9968, 0.8715], ["O", 0.268, 0.2846, 0.874], ["Y", 0.8099, 0.386, 0.7196], ["O", 0.0033, 0.537, 0.4854], ["O", 0.7854, 0.3455, 0.6432], ["O", 0.3612, 0.3811, 0.4622], ["O", 0.4688, 0.5478, 0.7529], ["O", 0.4747, 0.0236, 0.6187], ["O", 0.2925, 0.702, 0.8804], ["Y", 0.9173, 0.5313, 0.9278], ["Y", 0.2607, 0.9972, 0.6341], ["Y", 0.6562, 0.3564, 0.8995], ["O", 0.5493, 0.0066, 0.4909], ["O", 0.2378, 0.9644, 0.9544], ["O", 0.8003, 0.7064, 0.9119], ["Y", 0.2623, 0.3224, 0.6175], ["O", 0.4482, 0.7874, 0.9603], ["Y", 0.1605, 0.5528, 0.7463], ["O", 0.4571, 0.3905, 0.642], ["O", 0.3468, 0.2439, 0.5589], ["O", 0.609, 0.6391, 0.9914], ["Y", 0.8962, 0.348, 0.5222], ["Y", 0.4265, 0.3817, 0.7142], ["O", 0.9925, 0.9907, 0.8698], ["Y", 0.9549, 0.875, 0.6281], ["Y", 0.3501, 0.8259, 0.8272], ["Y", 0.1952, 0.5003, 0.5177], ["O", 0.4735, 0.903, 0.7725], ["O", 0.6744, 0.8565, 0.5712], ["Y", 0.1291, 0.1978, 0.7046], ["O", 0.9174, 0.1773, 0.5599], ["La", 0.6097, 0.2091, 0.6432], ["O", 0.5273, 0.7346, 0.8343], ["O", 0.3237, 0.1781, 0.6778], ["Y", 0.2191, 0.801, 0.5517], ["Y", 0.541, 0.057, 0.9018], ["O", 0.7372, 0.3929, 0.7905], ["Y", 0.1287, 0.8797, 0.7289], ["Y", 0.9653, 0.064, 0.8039], ["Y", 0.8637, 0.7002, 0.7274], ["Y", 0.2408, 0.2697, 0.8008], ["Y", 0.1339, 0.1451, 0.5378], ["O", 0.6145, 0.0322, 0.6978], ["O", 0.8728, 0.8856, 0.4553], ["O", 0.3172, 0.4866, 0.5753], ["Y", 0.8443, 0.8968, 0.9076], ["O", 0.04, 0.2402, 0.8251], ["O", 0.0072, 0.0515, 0.4879], ["O", 0.7146, 0.018, 0.951], ["O", 0.5366, 0.2229, 0.9507], ["O", 0.3155, 0.9097, 0.6983], ["O", 0.828, 0.4988, 0.5569], ["La", 0.8036, 0.0151, 0.5312], ["O", 0.0562, 0.7002, 0.702], ["O", 0.8774, 0.887, 0.985], ["O", 0.7586, 0.0668, 0.7837], ["O", 0.0926, 0.3442, 0.5375], ["O", 0.6184, 0.2956, 0.7175], ["O", 0.5243, 0.735, 0.6644], ["O", 0.2457, 0.7437, 0.7706], ["O", 0.3781, 0.3786, 0.9861], ["O", 0.8037, 0.8429, 0.6789], ["O", 0.1374, 0.1591, 0.6144], ["O", 0.403, 0.7459, 0.5683], ["Y", 0.2444, 0.4946, 0.8776], ["O", 0.6675, 0.9138, 0.8736], ["Y", 0.4543, 0.0778, 0.5511], ["Y", 0.1009, 0.6068, 0.6371], ["O", 0.9709, 0.3447, 0.9606], ["O", 0.8257, 0.4283, 0.8772], ["O", 0.0547, 0.5241, 0.8802], ["O", 0.6088, 0.1935, 0.8605], ["O", 0.5164, 0.5297, 0.4936], ["Y", 0.4951, 0.3898, 0.5524], ["La", 0.1782, 0.1114, 0.8952], ["La", 0.5909, 0.6894, 0.9039], ["O", 0.0875, 0.3977, 0.6476], ["O", 0.7581, 0.2127, 0.4868], ["O", 0.9533, 0.8728, 0.5569], ["O", 0.0409, 0.7281, 0.9575], ["O", 0.2256, 0.6999, 0.4857], ["O", 0.0616, 0.002, 0.6767], ["Y", 0.6247, 0.8913, 0.64], ["O", 0.7459, 0.7165, 0.4903], ["O", 0.5532, 0.5011, 0.8701], ["Y", 0.2457, 0.7574, 0.9423], ["O", 0.9137, 0.6711, 0.6168], ["Y", 0.7588, 0.5374, 0.6232], ["Y", 0.9403, 0.2216, 0.6278], ["Y", 0.6547, 0.8797, 0.8025], ["O", 0.5864, 0.5628, 0.5836], ["O", 0.2644, 0.9938, 0.5587], ["O", 0.7267, 0.4688, 0.956], ["O", 0.962, 0.5109, 0.7583]]}, "structure_after_r2scan_melt": {"lattice_angstrom": [[10.88, 0.0, 0.0], [0.0, 10.88, 0.0], [0.0, 0.0, 30.943]], "sites_fractional": [["Si", 0.9475, 0.9367, 0.4378], ["Si", 0.2627, 0.2968, 0.4425], ["Si", 0.9636, 0.4964, 0.4377], ["Si", 0.2839, 0.7575, 0.4426], ["Si", 0.5113, 0.9503, 0.4521], ["Si", 0.775, 0.2603, 0.4407], ["Si", 0.4967, 0.4835, 0.4397], ["Si", 0.789, 0.7766, 0.4393], ["Si", 0.1192, 0.3912, 0.3968], ["Si", 0.3675, 0.1434, 0.4009], ["Si", 0.127, 0.864, 0.4003], ["Si", 0.3866, 0.6226, 0.3949], ["Si", 0.6286, 0.3673, 0.3967], ["Si", 0.8821, 0.1158, 0.3978], ["Si", 0.6352, 0.8691, 0.3969], ["Si", 0.8673, 0.6314, 0.3914], ["Si", 0.0043, 0.2509, 0.3537], ["Si", 0.2489, 0.9994, 0.3566], ["Si", 0.0052, 0.7508, 0.3507], ["Si", 0.2505, 0.5068, 0.3522], ["Si", 0.498, 0.2484, 0.3512], ["Si", 0.7488, 0.003, 0.3526], ["Si", 0.506, 0.7511, 0.3509], ["Si", 0.7465, 0.4965, 0.3515], ["Si", 0.125, 0.125, 0.3077], ["Si", 0.375, 0.375, 0.3077], ["Si", 0.125, 0.625, 0.3077], ["Si", 0.375, 0.875, 0.3077], ["Si", 0.625, 0.125, 0.3077], ["Si", 0.875, 0.375, 0.3077], ["Si", 0.625, 0.625, 0.3077], ["Si", 0.875, 0.875, 0.3077], ["Si", 0.0, 0.0, 0.2637], ["Si", 0.25, 0.25, 0.2637], ["Si", 0.0, 0.5, 0.2637], ["Si", 0.25, 0.75, 0.2637], ["Si", 0.5, 0.0, 0.2637], ["Si", 0.75, 0.25, 0.2637], ["Si", 0.5, 0.5, 0.2637], ["Si", 0.75, 0.75, 0.2637], ["Si", 0.125, 0.375, 0.2198], ["Si", 0.375, 0.125, 0.2198], ["Si", 0.125, 0.875, 0.2198], ["Si", 0.375, 0.625, 0.2198], ["Si", 0.625, 0.375, 0.2198], ["Si", 0.875, 0.125, 0.2198], ["Si", 0.625, 0.875, 0.2198], ["Si", 0.875, 0.625, 0.2198], ["Si", 0.0, 0.25, 0.1758], ["Si", 0.25, 0.0, 0.1758], ["Si", 0.0, 0.75, 0.1758], ["Si", 0.25, 0.5, 0.1758], ["Si", 0.5, 0.25, 0.1758], ["Si", 0.75, 0.0, 0.1758], ["Si", 0.5, 0.75, 0.1758], ["Si", 0.75, 0.5, 0.1758], ["Si", 0.125, 0.125, 0.1318], ["Si", 0.375, 0.375, 0.1318], ["Si", 0.125, 0.625, 0.1318], ["Si", 0.375, 0.875, 0.1318], ["Si", 0.625, 0.125, 0.1318], ["Si", 0.875, 0.375, 0.1318], ["Si", 0.625, 0.625, 0.1318], ["Si", 0.875, 0.875, 0.1318], ["Si", 0.9949, 0.0017, 0.0884], ["Si", 0.2513, 0.247, 0.0879], ["Si", 0.0004, 0.4949, 0.0864], ["Si", 0.2495, 0.7493, 0.0863], ["Si", 0.4993, 0.9996, 0.0849], ["Si", 0.7504, 0.2497, 0.0871], ["Si", 0.4995, 0.4988, 0.0897], ["Si", 0.7475, 0.7498, 0.0868], ["Si", 0.1295, 0.3739, 0.0421], ["Si", 0.369, 0.1196, 0.0406], ["Si", 0.1132, 0.874, 0.0441], ["Si", 0.3726, 0.6147, 0.0449], ["Si", 0.6147, 0.3696, 0.0453], ["Si", 0.8849, 0.1379, 0.0421], ["Si", 0.617, 0.8637, 0.0408], ["Si", 0.8683, 0.618, 0.0423], ["Si", 0.0239, 0.2384, 0.9973], ["Si", 0.2192, 0.0121, 0.9989], ["Si", 0.977, 0.7604, 0.0], ["Si", 0.277, 0.4768, 0.9973], ["Si", 0.4799, 0.2653, 0.0008], ["Si", 0.7457, 0.9453, 0.9871], ["Si", 0.5077, 0.7116, 0.9996], ["Si", 0.721, 0.5081, 0.999], ["O", 0.3465, 0.4788, 0.6521], ["Y", 0.8526, 0.0769, 0.5328], ["O", 0.0267, 0.9519, 0.8946], ["O", 0.7087, 0.3014, 0.6409], ["O", 0.1253, 0.128, 0.982], ["O", 0.4356, 0.6218, 0.5734], ["Y", 0.4295, 0.1793, 0.716], ["O", 0.0991, 0.8016, 0.7895], ["O", 0.7938, 0.1367, 0.8592], ["O", 0.168, 0.5689, 0.5601], ["Y", 0.7327, 0.2767, 0.7123], ["O", 0.5426, 0.2147, 0.9568], ["Y", 0.5552, 0.3955, 0.8051], ["O", 0.2314, 0.2237, 0.7086], ["O", 0.1674, 0.1085, 0.8303], ["Y", 0.0261, 0.9559, 0.8254], ["Y", 0.9721, 0.6278, 0.8241], ["O", 0.8705, 0.9646, 0.6003], ["Y", 0.5827, 0.8857, 0.6985], ["Y", 0.734, 0.0904, 0.6344], ["Y", 0.3483, 0.4868, 0.5338], ["O", 0.636, 0.0926, 0.6998], ["O", 0.0411, 0.7126, 0.9557], ["O", 0.5764, 0.9548, 0.4988], ["O", 0.6037, 0.3577, 0.8798], ["O", 0.8663, 0.3821, 0.4554], ["O", 0.2152, 0.3252, 0.5696], ["O", 0.251, 0.949, 0.9537], ["O", 0.641, 0.742, 0.8869], ["Y", 0.746, 0.6108, 0.7094], ["O", 0.9898, 0.5571, 0.4864], ["O", 0.8939, 0.1781, 0.6782], ["O", 0.1947, 0.2552, 0.4865], ["O", 0.3739, 0.0903, 0.8893], ["O", 0.4889, 0.1248, 0.7819], ["O", 0.9812, 0.4059, 0.8529], ["Y", 0.6941, 0.5521, 0.8917], ["Y", 0.6755, 0.058, 0.7996], ["Y", 0.0448, 0.4789, 0.9146], ["O", 0.579, 0.9055, 0.6255], ["O", 0.8835, 0.6186, 0.8922], ["O", 0.36, 0.8382, 0.7768], ["Y", 0.2014, 0.6223, 0.6311], ["O", 0.4365, 0.7596, 0.9571], ["Y", 0.0478, 0.4958, 0.7285], ["O", 0.8703, 0.46, 0.561], ["O", 0.1855, 0.1002, 0.619], ["O", 0.6165, 0.6135, 0.9833], ["Y", 0.5408, 0.1623, 0.5259], ["Y", 0.179, 0.3378, 0.8233], ["O", 0.6838, 0.5475, 0.8206], ["Y", 0.1909, 0.1206, 0.5451], ["Y", 0.2376, 0.8414, 0.7152], ["Y", 0.0468, 0.3942, 0.5345], ["O", 0.3956, 0.9756, 0.6982], ["O", 0.4571, 0.0902, 0.4421], ["Y", 0.0443, 0.1409, 0.7208], ["O", 0.6902, 0.8804, 0.762], ["La", 0.5375, 0.4106, 0.6194], ["O", 0.3763, 0.3321, 0.8312], ["O", 0.8747, 0.8153, 0.8304], ["Y", 0.0879, 0.735, 0.5318], ["Y", 0.5084, 0.8947, 0.907], ["O", 0.1448, 0.527, 0.7917], ["Y", 0.851, 0.8214, 0.8998], ["Y", 0.8904, 0.2607, 0.8144], ["Y", 0.8976, 0.852, 0.7435], ["Y", 0.4113, 0.2861, 0.8982], ["Y", 0.0679, 0.9277, 0.6213], ["O", 0.853, 0.4386, 0.7064], ["O", 0.9942, 0.2038, 0.5481], ["O", 0.2423, 0.6898, 0.4869], ["Y", 0.1717, 0.0991, 0.9052], ["O", 0.1996, 0.3059, 0.8973], ["O", 0.9612, 0.963, 0.4896], ["O", 0.8007, 0.08, 0.0007], ["O", 0.6933, 0.9655, 0.9382], ["O", 0.7161, 0.2713, 0.7841], ["O", 0.4262, 0.2133, 0.6449], ["La", 0.5264, 0.8024, 0.5582], ["O", 0.0774, 0.4502, 0.6555], ["O", 0.8639, 0.8522, 0.9794], ["O", 0.6834, 0.1242, 0.5695], ["O", 0.5344, 0.3819, 0.7254], ["O", 0.0581, 0.9353, 0.7033], ["O", 0.9162, 0.056, 0.7762], ["O", 0.0104, 0.7325, 0.6046], ["O", 0.3771, 0.3691, 0.9807], ["O", 0.7915, 0.8001, 0.6851], ["O", 0.5591, 0.9471, 0.8402], ["O", 0.4891, 0.346, 0.5531], ["Y", 0.2632, 0.6873, 0.8143], ["O", 0.4313, 0.5771, 0.7924], ["Y", 0.3754, 0.0193, 0.6261], ["Y", 0.8129, 0.7599, 0.6136], ["O", 0.9687, 0.2906, 0.952], ["O", 0.1421, 0.6301, 0.8725], ["O", 0.7507, 0.5745, 0.6406], ["O", 0.0338, 0.304, 0.7659], ["O", 0.3783, 0.3957, 0.4597], ["Y", 0.2337, 0.2986, 0.6398], ["La", 0.7418, 0.223, 0.9246], ["La", 0.5825, 0.7418, 0.8062], ["O", 0.2169, 0.6373, 0.7094], ["O", 0.7281, 0.2001, 0.486], ["O", 0.714, 0.7062, 0.554], ["O", 0.9115, 0.6459, 0.7523], ["O", 0.3894, 0.8617, 0.4562], ["O", 0.5531, 0.6807, 0.7172], ["Y", 0.4053, 0.5461, 0.7217], ["O", 0.5654, 0.5369, 0.483], ["O", 0.2272, 0.5409, 0.9537], ["Y", 0.2292, 0.7439, 0.9262], ["O", 0.2492, 0.8247, 0.6412], ["Y", 0.7593, 0.5583, 0.5115], ["Y", 0.8778, 0.4177, 0.6322], ["Y", 0.3686, 0.0077, 0.8201], ["O", 0.1381, 0.9191, 0.5543], ["O", 0.3891, 0.0582, 0.5565], ["O", 0.7586, 0.4429, 0.9532], ["O", 0.3398, 0.814, 0.87]]}, "structure_after_r2scan": {"lattice_angstrom": [[10.88, 0.0, 0.0], [0.0, 10.88, 0.0], [0.0, 0.0, 30.943]], "sites_fractional": [["Si", 0.9443, 0.929, 0.4401], ["Si", 0.2668, 0.2983, 0.442], ["Si", 0.9649, 0.4946, 0.4382], ["Si", 0.2845, 0.7582, 0.4421], ["Si", 0.5108, 0.9481, 0.4516], ["Si", 0.7758, 0.2624, 0.4405], ["Si", 0.4987, 0.487, 0.4396], ["Si", 0.7849, 0.7715, 0.4395], ["Si", 0.1204, 0.389, 0.3975], ["Si", 0.3705, 0.1452, 0.4009], ["Si", 0.1261, 0.8659, 0.4012], ["Si", 0.3863, 0.6242, 0.3951], ["Si", 0.6295, 0.367, 0.3965], ["Si", 0.8826, 0.1141, 0.3992], ["Si", 0.6352, 0.8692, 0.3966], ["Si", 0.8701, 0.6312, 0.3916], ["Si", 0.0026, 0.248, 0.3538], ["Si", 0.2493, 0.0019, 0.3564], ["Si", 0.0066, 0.7496, 0.3512], ["Si", 0.2512, 0.5047, 0.3519], ["Si", 0.5003, 0.2492, 0.3518], ["Si", 0.7496, 0.0034, 0.3524], ["Si", 0.5055, 0.7523, 0.3513], ["Si", 0.747, 0.4983, 0.3511], ["Si", 0.125, 0.125, 0.3077], ["Si", 0.375, 0.375, 0.3077], ["Si", 0.125, 0.625, 0.3077], ["Si", 0.375, 0.875, 0.3077], ["Si", 0.625, 0.125, 0.3077], ["Si", 0.875, 0.375, 0.3077], ["Si", 0.625, 0.625, 0.3077], ["Si", 0.875, 0.875, 0.3077], ["Si", 0.0, 0.0, 0.2637], ["Si", 0.25, 0.25, 0.2637], ["Si", 0.0, 0.5, 0.2637], ["Si", 0.25, 0.75, 0.2637], ["Si", 0.5, 0.0, 0.2637], ["Si", 0.75, 0.25, 0.2637], ["Si", 0.5, 0.5, 0.2637], ["Si", 0.75, 0.75, 0.2637], ["Si", 0.125, 0.375, 0.2198], ["Si", 0.375, 0.125, 0.2198], ["Si", 0.125, 0.875, 0.2198], ["Si", 0.375, 0.625, 0.2198], ["Si", 0.625, 0.375, 0.2198], ["Si", 0.875, 0.125, 0.2198], ["Si", 0.625, 0.875, 0.2198], ["Si", 0.875, 0.625, 0.2198], ["Si", 0.0, 0.25, 0.1758], ["Si", 0.25, 0.0, 0.1758], ["Si", 0.0, 0.75, 0.1758], ["Si", 0.25, 0.5, 0.1758], ["Si", 0.5, 0.25, 0.1758], ["Si", 0.75, 0.0, 0.1758], ["Si", 0.5, 0.75, 0.1758], ["Si", 0.75, 0.5, 0.1758], ["Si", 0.125, 0.125, 0.1318], ["Si", 0.375, 0.375, 0.1318], ["Si", 0.125, 0.625, 0.1318], ["Si", 0.375, 0.875, 0.1318], ["Si", 0.625, 0.125, 0.1318], ["Si", 0.875, 0.375, 0.1318], ["Si", 0.625, 0.625, 0.1318], ["Si", 0.875, 0.875, 0.1318], ["Si", 0.9931, 0.004, 0.0875], ["Si", 0.2503, 0.2496, 0.0872], ["Si", 0.0001, 0.5, 0.0856], ["Si", 0.248, 0.7503, 0.0866], ["Si", 0.4992, 0.9995, 0.0855], ["Si", 0.7485, 0.2535, 0.0876], ["Si", 0.4987, 0.5, 0.0895], ["Si", 0.7494, 0.7482, 0.0865], ["Si", 0.1329, 0.3795, 0.0415], ["Si", 0.3704, 0.1228, 0.0412], ["Si", 0.1149, 0.8759, 0.0444], ["Si", 0.3747, 0.6187, 0.0446], ["Si", 0.618, 0.3757, 0.0445], ["Si", 0.8816, 0.144, 0.0419], ["Si", 0.6178, 0.8659, 0.0411], ["Si", 0.8691, 0.6194, 0.0406], ["Si", 0.0272, 0.2425, 0.9973], ["Si", 0.22, 0.0147, 0.0], ["Si", 0.975, 0.7685, 0.9998], ["Si", 0.2768, 0.482, 0.9973], ["Si", 0.4784, 0.2702, 0.9997], ["Si", 0.7416, 0.9542, 0.988], ["Si", 0.5097, 0.7169, 0.9984], ["Si", 0.7188, 0.5121, 0.9977], ["O", 0.3518, 0.4862, 0.6523], ["Y", 0.8586, 0.0795, 0.5338], ["O", 0.0371, 0.9508, 0.895], ["O", 0.7079, 0.3106, 0.6408], ["O", 0.127, 0.1307, 0.9825], ["O", 0.4407, 0.6246, 0.5727], ["Y", 0.434, 0.1876, 0.7165], ["O", 0.1199, 0.8303, 0.7839], ["O", 0.7974, 0.1403, 0.86], ["O", 0.1687, 0.5782, 0.5602], ["Y", 0.7333, 0.2855, 0.7129], ["O", 0.5402, 0.2192, 0.9554], ["Y", 0.5563, 0.4015, 0.8049], ["O", 0.2339, 0.2365, 0.7102], ["O", 0.1653, 0.1186, 0.8312], ["Y", 0.0303, 0.9633, 0.8254], ["Y", 0.9637, 0.6202, 0.8242], ["O", 0.8746, 0.9727, 0.6005], ["Y", 0.5868, 0.8957, 0.7001], ["Y", 0.7389, 0.0973, 0.6344], ["Y", 0.3479, 0.4949, 0.5328], ["O", 0.6421, 0.101, 0.7013], ["O", 0.0323, 0.729, 0.9535], ["O", 0.5765, 0.9582, 0.4982], ["O", 0.6022, 0.3657, 0.8793], ["O", 0.8647, 0.384, 0.4552], ["O", 0.2228, 0.3396, 0.5696], ["O", 0.2528, 0.953, 0.9537], ["O", 0.644, 0.7479, 0.8872], ["Y", 0.7503, 0.6203, 0.7085], ["O", 0.9876, 0.5583, 0.4862], ["O", 0.8971, 0.1911, 0.6767], ["O", 0.2044, 0.2559, 0.4867], ["O", 0.3732, 0.0992, 0.8893], ["O", 0.4878, 0.134, 0.7833], ["O", 0.9837, 0.4084, 0.8513], ["Y", 0.6942, 0.5551, 0.8916], ["Y", 0.6764, 0.0667, 0.7996], ["Y", 0.0528, 0.4771, 0.9139], ["O", 0.5778, 0.9155, 0.6263], ["O", 0.8844, 0.6143, 0.8925], ["O", 0.3758, 0.8436, 0.7773], ["Y", 0.203, 0.6304, 0.6308], ["O", 0.4336, 0.764, 0.9564], ["Y", 0.0514, 0.5021, 0.7274], ["O", 0.8721, 0.4657, 0.5618], ["O", 0.191, 0.1106, 0.6203], ["O", 0.618, 0.6188, 0.9808], ["Y", 0.5452, 0.1681, 0.5255], ["Y", 0.1801, 0.345, 0.8216], ["O", 0.6918, 0.5569, 0.8196], ["Y", 0.1986, 0.1291, 0.5463], ["Y", 0.2423, 0.8528, 0.7178], ["Y", 0.0498, 0.4019, 0.536], ["O", 0.3987, 0.9884, 0.6989], ["O", 0.4574, 0.0887, 0.4417], ["Y", 0.0458, 0.152, 0.7197], ["O", 0.6989, 0.8902, 0.7633], ["La", 0.5362, 0.4165, 0.6173], ["O", 0.3762, 0.3462, 0.831], ["O", 0.8919, 0.8143, 0.8324], ["Y", 0.091, 0.7503, 0.5312], ["Y", 0.5126, 0.8972, 0.9065], ["O", 0.1405, 0.5343, 0.7914], ["Y", 0.8723, 0.8171, 0.9025], ["Y", 0.895, 0.2608, 0.814], ["Y", 0.9047, 0.8633, 0.7422], ["Y", 0.4096, 0.2964, 0.8978], ["Y", 0.0764, 0.9376, 0.6227], ["O", 0.8546, 0.4474, 0.7068], ["O", 0.0003, 0.2064, 0.5465], ["O", 0.2428, 0.6918, 0.4867], ["Y", 0.1728, 0.1056, 0.9056], ["O", 0.1971, 0.3177, 0.8961], ["O", 0.9628, 0.9456, 0.4924], ["O", 0.7933, 0.0921, 0.0003], ["O", 0.6905, 0.9704, 0.9392], ["O", 0.7198, 0.2739, 0.7843], ["O", 0.4268, 0.2227, 0.6444], ["La", 0.5251, 0.8123, 0.557], ["O", 0.0795, 0.4619, 0.6545], ["O", 0.8626, 0.8633, 0.9817], ["O", 0.6881, 0.1284, 0.5688], ["O", 0.5379, 0.3855, 0.7272], ["O", 0.0613, 0.949, 0.7012], ["O", 0.9182, 0.0658, 0.7755], ["O", 0.0157, 0.7417, 0.6047], ["O", 0.377, 0.3742, 0.9792], ["O", 0.7919, 0.8146, 0.6845], ["O", 0.558, 0.9538, 0.8409], ["O", 0.4922, 0.3536, 0.5505], ["Y", 0.2623, 0.6954, 0.8131], ["O", 0.4318, 0.5822, 0.7917], ["Y", 0.3794, 0.0245, 0.6271], ["Y", 0.8177, 0.7684, 0.6135], ["O", 0.9706, 0.292, 0.9518], ["O", 0.1366, 0.6409, 0.872], ["O", 0.7574, 0.5853, 0.6403], ["O", 0.0323, 0.314, 0.7647], ["O", 0.3773, 0.4014, 0.4586], ["Y", 0.2359, 0.3102, 0.6409], ["La", 0.7429, 0.2265, 0.9246], ["La", 0.582, 0.7482, 0.8065], ["O", 0.225, 0.648, 0.7096], ["O", 0.7292, 0.1991, 0.4851], ["O", 0.7165, 0.7197, 0.5538], ["O", 0.9194, 0.6581, 0.7505], ["O", 0.389, 0.8604, 0.4573], ["O", 0.5587, 0.6895, 0.7156], ["Y", 0.4113, 0.5562, 0.72], ["O", 0.5671, 0.54, 0.4826], ["O", 0.2217, 0.5497, 0.9547], ["Y", 0.2264, 0.7534, 0.925], ["O", 0.2517, 0.8361, 0.6429], ["Y", 0.7604, 0.5678, 0.5126], ["Y", 0.877, 0.4243, 0.633], ["Y", 0.3707, 0.0139, 0.8209], ["O", 0.1465, 0.9269, 0.5555], ["O", 0.3961, 0.0634, 0.5572], ["O", 0.7584, 0.4451, 0.9529], ["O", 0.3398, 0.8206, 0.8694]]}, "definitions": "The barrier for holes is the channel's valence edge less the insulator's, and that for electrons is the insulator's conduction edge less the channel's. By our own rule, the glass's valence edge passes over one filled level for every 20 anions, which in oxides usually puts it 0.2 to 0.7 eV under the highest, and with nitrogen can put it further. Its conduction edge passes over up to as many empty levels that are spread over fewer than ten atoms.", "run_times": ["r²SCAN and HSE06 on the channel's crystal in our DFT code (8 atoms): 26 s on 16 vCPUs (Intel Xeon).", "melt, quench and vibrations of the glass with PET-MAD, 6 runs (100 atoms): 885 to 1,551 s each on 4 vCPUs (AMD EPYC, Intel Xeon).", "r²SCAN relaxation of the glass in our DFT code, 6 runs (100 atoms): 104 to 495 s each on 16 vCPUs (AMD EPYC, Intel Xeon).", "levels of the glass in our DFT code, once with HSE06 and twice with dielectric-dependent PBE0, 6 runs (100 atoms): 211 to 516 s each on 16 vCPUs (AMD EPYC, Intel Xeon).", "melt and quench of the insulator on the channel with PET-MAD, 4 runs (209 atoms): 1,076 to 1,095 s each on 16 vCPUs (AMD EPYC).", "r²SCAN dynamics of the stack in our DFT code, 156 runs (209 atoms): 399 to 2,729 s each on 16 vCPUs (AMD EPYC, Intel Xeon).", "r²SCAN relaxation of the stack in our DFT code, 8 runs (209 atoms): 94 to 303 s each on 16 vCPUs (AMD EPYC, Intel Xeon)."]}